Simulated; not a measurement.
{"material": "amorphous SiO₂/largely crystalline HfO₂ with an oxide layer of 50% Ge and 50% Ti", "family": "dipole layers between amorphous silica and largely crystalline hafnia", "design": {"dopant": "Ge", "codopant": "Ti", "share": 50}, "added_cations_1e14_per_cm2": {"Ge": 3.63, "Ti": 3.63}, "method": "Learned potentials made this structure. NEP89 quenched the two films, and PET-MAD relaxed them, and then, with every mass set to 25 u, melted the middle of the stack at 5000 K, held it at 3200 K for 4.5 ps, cooled it to 1400 K in 9 ps and then to 100 K, and relaxed it. r²SCAN at 500 eV (PAW, Γ point, dipole correction) then relaxed it for up to 12 steps, towards 0.12 eV/Å. Atoms tagged 0 stayed where the potentials put them, and those tagged 2 moved as one body. The undoped stacks' and crystalline oxides' values were calculated beforehand in the DFT code, with the same PAW files. A threshold shift is the vacuum step of a blank, which is the same stack with a layer of HfO₂, less this stack's.", "check_against_measurements": "This method missed its check: for six elements, differences between mean shifts were 0.32 V off, where 0.25 was allowed and predicting no change gives 0.44. That supports a large change's direction, and not its size. The other quantities are unchecked. No measured shift was compared for Ge. Measured with Ti alone, in other stacks: about +0.25 V for 1 nm of its oxide (Maeng et al., Applied Physics Letters 96, 082905, 2010).", "limits": "There is no silicon channel, gate metal or fixed charge, and the layer was put at the interface by hand. The potentials have no explicit long-range electrostatics. PET-MAD's energies favour large dipoles more than r²SCAN's do, so it probably exaggerates differences between layers. The slab's free faces can set its gap. The melt's height is fixed by an assumed volume for each oxide, which the added thickness mostly repeats.", "note": "This is one small glass. Its step scatters from glass to glass by 0.6 to 1.2 V, depending on the layer, so only the mean of many is a prediction. A state's shares are as the DFT code divides it among the atoms, and another division would give other shares.", "zero_of_the_shifts": "The blank only adds HfO₂ to HfO₂, which should shift nothing, yet its vacuum step lies 0.26 ± 0.05 V from that of the stack with no layer, for an unknown cause. So the zero of these shifts is unsure by about that much, and those from the blank were mostly more negative than the measured ones. This layer's mean shift is negative from the blank and positive from the stack with no layer, so the calculation doesn't show which way it moves a threshold.", "threshold_shift_of_all_cells_V": {"mean": -0.12, "standard_error": 0.07, "cells": 124, "mean_from_the_stack_with_no_layer": 0.134}, "r2SCAN": {"vacuum_step_hafnia_less_silica_eV": -1.229, "slab_gap_eV": 3.421, "highest_filled_state_shares": {"O": 0.95, "Si": 0.0, "Hf": 0.03, "Ge": 0.01, "Ti": 0.01}, "lowest_empty_state_shares": {"O": 0.21, "Si": 0.0, "Hf": 0.05, "Ge": 0.01, "Ti": 0.73}, "threshold_shift_V": -0.364, "largest_force_left_eV_per_angstrom": 0.061, "dopants": {"Ge": {"effective_coordination_number": 4.08, "oxygen_bond_angstrom": 1.761, "share_of_its_oxygens_on_Si": 0.43, "share_of_its_oxygens_on_Hf": 0.29}, "Ti": {"effective_coordination_number": 4.23, "oxygen_bond_angstrom": 1.87, "share_of_its_oxygens_on_Si": 0.06, "share_of_its_oxygens_on_Hf": 0.83}}, "Si_O_Si_bridges": 44, "oxygens_on_one_Si": 8, "O_O_bonds": 0}, "structure_from_the_learned_potentials": {"cell_angstrom": [10.5, 10.5, 29.0], "elements": "O O O Si O Si O Si O O O Si Si O Si O Si O O Si O O O Si Si O O O Si Si O Si O Si O Si O Si O Si O O Si O Si O O O O Si O O O O O O O O O O Si O Si O Si O O O O O Si O O O O O Hf O Hf Hf Hf Hf O O O O Hf O O Hf O O Hf O O Hf O O Hf O O O Hf O O O O Hf O Hf Hf O O O Hf O Hf O Hf O Hf O O Hf O O O O O O O O O O Hf Hf O Hf O Hf O O Hf O Ge O O O O O O Ti O Ge Ti O O Ti O O O Ti O O O Ge O Ge", "tags": "000101100101110000010110110111000110101010011011010010101100001101010001111121112211212122222212221121112121221222111212111222212112112122122112111111111111111111111111", "positions_angstrom": [[5.747, 2.725, 7.707], [1.735, 3.892, 5.738], [0.318, 4.396, 7.885], [6.404, 2.865, 9.259], [6.294, 5.914, 7.567], [4.713, 3.257, 12.065], [1.329, 3.745, 10.122], [0.259, 4.372, 6.257], [9.318, 0.576, 5.476], [0.394, 7.214, 12.468], [5.131, 6.697, 5.471], [0.836, 8.747, 12.057], [0.665, 5.012, 9.34], [0.494, 8.045, 17.904], [8.843, 1.992, 6.137], [10.344, 5.91, 5.854], [7.461, 5.685, 8.669], [9.013, 8.357, 6.116], [1.593, 8.544, 7.84], [6.839, 8.192, 10.51], [6.5, 4.325, 5.516], [5.758, 8.988, 9.625], [10.411, 9.963, 12.619], [5.953, 2.95, 6.118], [1.728, 7.96, 9.351], [4.359, 7.832, 14.135], [3.918, 0.04, 8.703], [10.016, 5.529, 10.41], [1.494, 3.368, 11.689], [4.302, 8.975, 9.005], [9.634, 3.344, 5.647], [9.035, 6.769, 6.318], [1.346, 0.962, 8.509], [5.148, 0.659, 13.922], [6.277, 0.923, 15.053], [6.416, 5.857, 5.937], [0.734, 8.672, 10.422], [2.049, 9.017, 6.358], [7.127, 1.48, 9.785], [10.226, 0.905, 8.54], [7.291, 6.773, 9.856], [4.352, 7.884, 7.81], [3.193, 3.701, 6.466], [1.598, 6.34, 9.225], [10.213, 5.803, 12.008], [0.735, 9.336, 5.5], [3.178, 8.34, 9.974], [5.369, 3.236, 10.519], [9.304, 1.963, 7.706], [8.187, 0.559, 10.639], [8.743, 6.346, 7.891], [9.842, 10.011, 7.813], [0.746, 1.992, 12.166], [4.4, 3.028, 5.553], [0.636, 4.509, 12.557], [3.531, 5.275, 6.947], [9.838, 1.595, 14.305], [4.905, 1.917, 12.935], [7.236, 1.981, 5.802], [2.794, 10.474, 6.465], [9.833, 9.723, 6.213], [7.792, 6.409, 5.363], [10.02, 1.039, 12.767], [10.22, 5.389, 14.858], [3.943, 6.858, 6.573], [9.674, 0.829, 10.026], [7.516, 4.09, 8.986], [8.741, 5.867, 12.684], [2.828, 7.73, 5.76], [3.059, 2.506, 7.588], [2.815, 0.906, 7.818], [6.186, 7.586, 11.855], [3.782, 8.106, 18.074], [2.207, 5.761, 16.135], [2.194, 0.346, 19.818], [7.085, 5.776, 14.932], [0.43, 5.64, 23.207], [7.905, 7.795, 17.797], [9.182, 4.011, 18.166], [0.505, 1.543, 19.506], [2.182, 8.305, 22.102], [7.429, 5.641, 23.207], [2.179, 2.815, 20.079], [1.526, 3.307, 15.681], [7.431, 6.893, 21.623], [5.701, 2.507, 19.848], [9.18, 8.304, 22.105], [5.612, 5.454, 19.662], [7.428, 4.169, 21.819], [5.677, 3.053, 22.109], [0.429, 9.419, 21.819], [9.178, 4.493, 23.634], [7.431, 0.388, 23.213], [7.428, 1.642, 21.631], [7.282, 8.316, 14.25], [0.43, 0.388, 23.213], [5.684, 9.741, 23.634], [2.18, 4.491, 23.636], [0.702, 6.926, 16.108], [2.136, 5.565, 19.29], [7.432, 9.422, 21.816], [5.708, 8.021, 19.804], [7.385, 6.511, 19.41], [0.57, 3.04, 18.181], [5.675, 1.685, 23.585], [0.495, 0.041, 18.01], [2.178, 6.933, 23.574], [0.373, 6.644, 19.477], [5.68, 6.936, 23.577], [3.928, 5.641, 23.205], [2.158, 4.349, 17.516], [3.926, 4.168, 21.817], [9.178, 9.74, 23.637], [9.181, 1.683, 23.585], [2.211, 9.406, 18.44], [7.326, 4.943, 17.977], [8.03, 1.692, 15.666], [2.177, 1.681, 23.588], [9.244, 9.436, 18.404], [5.677, 4.495, 23.631], [3.783, 1.739, 19.516], [9.257, 7.554, 15.43], [0.099, 5.52, 17.634], [2.178, 3.05, 22.112], [0.429, 6.892, 21.622], [3.93, 6.893, 21.621], [2.182, 9.739, 23.632], [9.372, 3.298, 16.189], [9.182, 6.934, 23.579], [1.858, 8.553, 15.506], [2.079, 8.088, 19.983], [0.429, 1.641, 21.63], [5.867, 8.907, 16.544], [4.162, 5.504, 17.678], [9.178, 3.053, 22.11], [3.931, 6.623, 19.439], [3.927, 1.642, 21.63], [5.682, 8.305, 22.102], [9.105, 2.858, 19.91], [3.932, 0.388, 23.212], [3.934, 9.421, 21.818], [9.239, 0.378, 19.765], [7.49, 1.491, 19.513], [0.43, 4.168, 21.82], [6.315, 4.231, 14.518], [7.751, 2.232, 17.654], [2.294, 9.002, 12.691], [7.603, 3.109, 14.273], [7.911, 9.439, 10.703], [8.508, 1.155, 12.13], [9.165, 5.522, 19.701], [0.059, 3.465, 14.852], [5.559, 3.855, 16.055], [8.675, 6.23, 14.411], [5.424, 9.232, 18.25], [4.136, 0.08, 18.309], [3.749, 0.086, 14.587], [5.413, 4.278, 17.857], [9.271, 8.096, 19.963], [3.083, 3.436, 11.963], [8.508, 10.146, 16.456], [7.596, 8.6, 16.059], [5.363, 4.423, 13.021], [6.952, 10.213, 18.8], [3.8, 3.071, 17.994], [5.811, 8.379, 13.334], [5.637, 10.042, 12.847], [3.03, 8.991, 14.298]]}, "structure_after_r2SCAN": {"cell_angstrom": [10.5, 10.5, 29.0], "elements": "O O O Si O Si O Si O O O Si Si O Si O Si O O Si O O O Si Si O O O Si Si O Si O Si O Si O Si O Si O O Si O Si O O O O Si O O O O O O O O O O Si O Si O Si O O O O O Si O O O O O Hf O Hf Hf Hf Hf O O O O Hf O O Hf O O Hf O O Hf O O Hf O O O Hf O O O O Hf O Hf Hf O O O Hf O Hf O Hf O Hf O O Hf O O O O O O O O O O Hf Hf O Hf O Hf O O Hf O Ge O O O O O O Ti O Ge Ti O O Ti O O O Ti O O O Ge O Ge", "tags": "000101100101110000010110110111000110101010011011010010101100001101010001111121112211212122222212221121112121221222111212111222212112112122122112111111111111111111111111", "positions_angstrom": [[5.747, 2.725, 7.707], [1.735, 3.892, 5.738], [0.318, 4.396, 7.885], [6.398, 2.873, 9.244], [6.294, 5.914, 7.567], [4.681, 3.301, 11.971], [1.351, 3.753, 10.064], [0.259, 4.372, 6.257], [9.318, 0.576, 5.476], [0.468, 7.196, 12.42], [5.131, 6.697, 5.471], [0.854, 8.751, 12.028], [0.705, 5.035, 9.307], [0.414, 8.164, 17.619], [8.843, 1.992, 6.137], [10.344, 5.91, 5.854], [7.461, 5.685, 8.669], [9.013, 8.357, 6.116], [1.593, 8.544, 7.84], [6.812, 8.199, 10.445], [6.5, 4.325, 5.516], [5.821, 9.028, 9.49], [10.394, 9.941, 12.592], [5.953, 2.95, 6.118], [1.771, 7.962, 9.344], [4.301, 7.88, 14.085], [3.918, 0.04, 8.703], [10.051, 5.566, 10.341], [1.478, 3.342, 11.615], [4.323, 8.986, 8.985], [9.634, 3.344, 5.647], [9.035, 6.769, 6.318], [1.346, 0.962, 8.509], [5.167, 0.721, 13.796], [6.302, 1.026, 14.892], [6.416, 5.857, 5.937], [0.766, 8.682, 10.397], [2.049, 9.017, 6.358], [7.104, 1.486, 9.785], [10.226, 0.905, 8.54], [7.305, 6.777, 9.843], [4.352, 7.884, 7.81], [3.193, 3.701, 6.466], [1.663, 6.343, 9.201], [10.194, 5.836, 11.94], [0.735, 9.336, 5.5], [3.218, 8.348, 9.974], [5.318, 3.28, 10.429], [9.304, 1.963, 7.706], [8.156, 0.544, 10.624], [8.743, 6.346, 7.891], [9.842, 10.011, 7.813], [0.758, 1.94, 12.018], [4.4, 3.028, 5.553], [0.537, 4.454, 12.465], [3.531, 5.275, 6.947], [9.876, 1.676, 14.176], [4.93, 1.932, 12.761], [7.236, 1.981, 5.802], [2.794, 10.474, 6.465], [9.833, 9.723, 6.213], [7.792, 6.409, 5.363], [10.036, 1.03, 12.685], [10.122, 5.588, 14.56], [3.943, 6.858, 6.573], [9.648, 0.807, 10.01], [7.516, 4.09, 8.986], [8.673, 6.027, 12.452], [2.828, 7.73, 5.76], [3.059, 2.506, 7.588], [2.815, 0.906, 7.818], [5.968, 7.603, 11.688], [3.791, 8.198, 17.715], [2.183, 5.918, 15.802], [2.167, 0.444, 19.368], [7.098, 5.791, 14.807], [0.392, 5.749, 22.849], [7.826, 7.906, 17.462], [9.147, 4.126, 17.856], [0.477, 1.648, 19.145], [2.143, 8.413, 21.744], [7.391, 5.75, 22.849], [2.146, 2.901, 19.727], [1.477, 3.479, 15.353], [7.392, 7.002, 21.265], [5.668, 2.651, 19.452], [9.141, 8.413, 21.747], [5.563, 5.563, 19.371], [7.389, 4.278, 21.461], [5.638, 3.162, 21.751], [0.39, 9.528, 21.461], [9.14, 4.602, 23.276], [7.392, 0.497, 22.855], [7.389, 1.751, 21.273], [7.286, 8.162, 13.968], [0.391, 0.496, 22.855], [5.646, 9.85, 23.276], [2.141, 4.6, 23.279], [0.644, 7.032, 15.841], [2.094, 5.674, 18.951], [7.394, 9.531, 21.458], [5.678, 8.134, 19.462], [7.349, 6.615, 19.104], [0.528, 3.168, 17.845], [5.636, 1.794, 23.228], [0.425, 0.164, 17.652], [2.139, 7.042, 23.217], [0.342, 6.755, 19.158], [5.641, 7.045, 23.219], [3.89, 5.749, 22.847], [2.138, 4.472, 17.17], [3.888, 4.276, 21.459], [9.139, 9.848, 23.279], [9.143, 1.792, 23.228], [2.168, 9.482, 17.981], [7.279, 5.042, 17.716], [8.064, 1.81, 15.403], [2.138, 1.79, 23.23], [9.222, 9.563, 18.095], [5.638, 4.604, 23.273], [3.74, 1.825, 19.147], [9.271, 7.772, 15.165], [0.066, 5.659, 17.299], [2.139, 3.159, 21.754], [0.391, 7.001, 21.264], [3.891, 7.002, 21.264], [2.144, 9.847, 23.274], [9.291, 3.522, 15.867], [9.143, 7.043, 23.221], [1.914, 8.801, 15.582], [2.061, 8.202, 19.602], [0.391, 1.749, 21.272], [5.838, 9.075, 16.149], [4.13, 5.564, 17.374], [9.139, 3.161, 21.753], [3.889, 6.737, 19.096], [3.888, 1.75, 21.272], [5.644, 8.413, 21.745], [9.075, 2.959, 19.588], [3.893, 0.497, 22.854], [3.896, 9.529, 21.461], [9.211, 0.479, 19.46], [7.465, 1.586, 19.186], [0.391, 4.276, 21.462], [6.342, 4.278, 14.332], [7.812, 2.342, 17.368], [2.285, 9.047, 12.696], [7.596, 3.158, 13.947], [7.891, 9.423, 10.712], [8.502, 1.13, 12.105], [9.141, 5.629, 19.378], [-0.001, 3.67, 14.551], [5.602, 3.843, 15.856], [8.538, 6.502, 14.15], [5.398, 9.336, 17.888], [4.145, 0.178, 17.939], [3.76, 0.207, 14.48], [5.387, 4.338, 17.64], [9.193, 8.186, 19.621], [3.047, 3.452, 11.934], [8.505, 10.26, 16.157], [7.581, 8.731, 15.798], [5.311, 4.486, 12.897], [6.931, 10.318, 18.462], [3.721, 3.15, 17.644], [5.72, 8.362, 13.205], [5.65, 10.044, 12.783], [3.046, 9.112, 14.289]]}, "run_times": ["melt and quench of 2 cells with the learned potential PET-MAD, 64 runs (168 atoms): 2,103 to 5,665 s each on 4 vCPUs (AMD EPYC, Intel Xeon).", "r²SCAN relaxation, 126 runs (168 atoms): 106 to 608 s each on 16 vCPUs (AMD EPYC, Intel Xeon).", "HSE06 single point, 4 runs (168 atoms): 455 to 755 s each on 16 vCPUs (AMD EPYC)."]}